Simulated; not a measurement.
{"formula": "Cu2SbSe4", "space_group": "P-42m", "property": "electric field gradients and quadrupole couplings", "method": {"name": "r²SCAN", "program": "dft", "known_error": "In our tests on 74 crystals, 83 quadrupole couplings of various elements lay typically 10% from the measured ones, and within 25% four times in five, though small ones can be far off."}, "notes": ["The gradients are for atoms at rest. Vzz is the tensor's principal value of largest size. A coupling is the size of eQVzz/h, for the isotope's tabulated quadrupole moment Q (Stone, IAEA, INDC(NDS)-0833, 2021).", "Spin–orbit coupling is left out, which can move the gradients at and beside Sb. In our tests it moved some heavy elements' by next to nothing, and Bi's in Bi₂Se₃ by over half."], "caution": "Some of these results are doubtful; see the notes after them.", "structure": {"cell": {"a": 5.609, "c": 5.378}, "sites": [["Cu", "2e", 0.5, 0, 0], ["Sb", "1b", 0.5, 0.5, 0.5], ["Se", "4n", 0.2292, 0.2292, 0.2455]], "relaxed_in": "r²SCAN", "starting_structure": "a calculated one from the Alexandria database"}, "values": {"sites": {"Cu": {"Vzz_1e21_V_per_m2": 1.71, "asymmetry": 0.56, "Vzz_axis": "at right angles to c", "isotope": "63Cu", "quadrupole_coupling_size_MHz": 9.07, "highest_NQR_line_MHz": 4.77}, "Sb": {"Vzz_1e21_V_per_m2": -1.41, "asymmetry": 0.0, "isotope": "121Sb", "quadrupole_coupling_size_MHz": 18.5, "highest_NQR_line_MHz": 5.55}, "Se": {"Vzz_1e21_V_per_m2": 39.2, "asymmetry": 0.25}}}, "ground_state": {"method": "r²SCAN", "program": "dft", "energy_above_hull_meV_per_atom": 65, "magnetic_order": "none"}, "notes_on_the_results": {"notes": ["By Löwdin's projections, Cu's d orbitals hold 9.69 electrons, and dxy + dx²−y² − (dxz + dyz)/2 − dz² is +0.05, with z along the axis of Vzz. These counts move charge from anions to cations, so they compare only between sites with like neighbours, and to about 0.03 electron. A positive imbalance makes Vzz more positive, but uneven p orbitals, which aren't counted, often outweigh it.", "At Sb and Se, a coarser mesh of k-points may change the gradient by up to a quarter, or by 0.04 × 10²¹ V/m² where it is small."]}, "run_times": {"this_property": ["r²SCAN single point with electric field gradients (7 atoms, 2,420 k-points): 43 s on 16 vCPUs (Intel Xeon).", "r²SCAN single point with electric field gradients (7 atoms, 1,024 k-points): 53 s on 4 vCPUs (Intel Xeon).", "r²SCAN single point (7 atoms, 588 k-points): 43 s on 4 vCPUs (Intel Xeon).", "Together these used 18 vCPU-minutes."]}}